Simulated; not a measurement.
{"formula": "Cr2FeZnN", "space_group": "P4/mmm", "property": "optical response and colour of a metal", "method": {"name": "r²SCAN", "program": "dft", "known_error": "In our tests on 21 metals, its reflectance near 633 nm missed the measured one by 4 percentage points in the median, but by 19 to 28 in copper, TiN and AuAl₂, and in an earlier test by 38 in VN."}, "notes": ["The spectrum is that of independent particles, without local fields or spin–orbit coupling. The free electrons' damping isn't calculated, but taken as 0.1 eV. The transitions between bands are smeared by 0.1 eV, and their lifetimes, which would smooth peaks and dips, are left out.", "A reflectance is a flat surface's at normal incidence, and the colour is that of its mirror reflection in daylight. They and ε are means over polarisations. The film is free-standing and has that mean ε, and the sunlight is AM1.5G. The sphere is far smaller than the wavelength, and a value for a range is a mean over photon energy. The dip is the lowest clear local minimum from 390 to 750 nm, and its place is only rough.", "These are the figures of the magnetic order that is given, and can change much with that order. The plasma energy and colour can be far off if the moments are false. Its magnetic order, with its orbitals, has less symmetry than the structure, and so adds to any difference between polarisations. Domains, or warmth, would average that part out.", "The lowest plasmon is taken as the first energy at which ε₁ rises through zero with an ε₂ under 2, or under 5 if that zero is sharp. The strongest peak of energy loss can lie far higher. Over 8 eV ε₁ often grazes zero, so the plasmon can be many eV wide, and another zero could have counted. Its energy hasn't been tested against measurement.", "The remaining notes are on the crystal's structure and ground state.", "r²SCAN can give a metal moments that are too large, or that the real one lacks, and can choose the wrong order.", "r²SCAN puts the magnetic metals Cr, Fe and Co too low in energy beside many of their compounds, so this crystal's energy above the hull may be too high."], "caution": "The crystal's structure or ground state is in some doubt; see the notes after the results.", "values": {"unscreened_plasma_energy_of_free_electrons_eV": 2.64, "least_unscreened_plasma_energy_over_polarisations_eV": 0.66, "polarisation_of_plasmon_and_onset": "across c", "lowest_plasmon_eV": 14.17, "interband_onset_eV": null, "reflectance_percent": {"450 nm": 45, "550 nm": 47, "633 nm": 52, "650 nm": 54}, "permittivity_at_633_nm": {"ε1": 0.7, "ε2": 18}, "dip_in_reflectance": {"wavelength_nm": 490, "reflectance_percent": 42}, "interband_ε2": {"0.5 eV": 18, "0.75 eV": 16, "1 eV": 20, "1.25 eV": 25, "1.5 eV": 32, "2 eV": 17, "3 eV": 16, "5 eV": 7.7}, "colour_CIELAB": {"L*": 74, "a*": 4, "b*": 2, "C*": 4}, "sunlight_absorbed_by_an_opaque_piece_percent": 49, "daylight_through_a_10_nm_film_percent": 29, "width_of_hyperbolic_range_eV": 0.09, "absorption_of_a_small_sphere_in_water_um2_per_um3": {"400 to 700 nm": 14, "700 to 1350 nm": 3.6}, "mean_interband_ε2_from_800_to_2500_nm": 22}, "structure": {"cell": {"a": 3.977, "c": 3.744}, "sites": [["Cr", "2e", 0, 0.5, 0.5], ["Fe", "1a", 0, 0, 0], ["Zn", "1c", 0.5, 0.5, 0], ["N", "1b", 0, 0, 0.5]], "relaxed_in": "r²SCAN", "starting_structure": "a calculated one from the Alexandria database"}, "ground_state": {"method": "r²SCAN", "program": "dft", "energy_above_hull_meV_per_atom": 186, "magnetic_order": "antiferromagnetic"}, "notes_on_the_results": {"notes": ["The free electrons' plasma energy is 2.64 eV (3.2 across c and 0.7 along c). The plasmon is given for light polarised across c, where the crystal conducts best. That polarisation's ε₁ first rises through zero at 0.70 eV, but with an ε₂ of 18 that is too damped to count as a plasmon. The lowest zero that is sharp, or has little loss, is the plasmon at 14.17 eV.", "Up to 8 eV, the mean ε₂ of the transitions between bands has a local peak of 32 at 1.5 eV. For light polarised across c, the ε₂ of the transitions between bands is already over 1 at 0.3 eV, the lowest energy that is looked at, so no onset is given. A clear window, in which it stays under 1 just above the plasmon, is looked for only where the plasmon lies under 5 eV.", "At 633 nm, by axis, ε is −2.5 + 16i across c and 7.1 + 21i along c. Depending on the polarisation, it reflects 53% across c and 50% along c, a contrast of 3 points.", "The absorption of a small sphere of it in water has no strong, clear peak between 0.5 and 5 eV, but rises to 57 μm² per μm³ by 5 eV. The sphere's plasmon needs ε₁ near −3.5 and a small ε₂.", "From 0.31 eV to 0.40 eV the crystal is hyperbolic: ε₁ is negative for one polarisation and positive for another, and in both larger in size than ε₂. The loss matters least at 0.36 eV, where ε is −54 + 53i across c and 38 + 13i along c. Its lower end is set by the negative ε₁, and just beyond it ε is −77 + 77i across c. Its upper end is set by the negative ε₁, and just beyond it ε is −39 + 40i across c.", "The remaining notes are on the crystal's structure and ground state.", "In its magnetic order, a distortion shifts atoms by up to 0.07 Å, which is averaged out in the structure that is given."]}, "run_times": {"this_property": ["r²SCAN single point with independent-particle optics (10 atoms, 784 k-points, 196-point k-mesh for the optics, 132 bands, k·p interpolation between the k-points, spin-polarised): 2.4 min on 4 vCPUs (Intel Xeon)."]}}